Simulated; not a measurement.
{"formula": "Gd4RhCd", "space_group": "F-43m", "property": "relaxed structure and formation energy", "method": {"name": "r²SCAN", "program": "dft", "known_error": "On alloys and other crystals with few anions or none in our tests, it missed measured formation enthalpies by 0.05 eV per atom and volumes by 1.5% on average. Its competing phases and elements may have used any of our builds. Put on one zero, their energies agreed within 0.13 meV per atom in nine of ten, but about one magnetic run in fifty ended in another state."}, "notes": ["A learned potential took the relaxation's first steps, and DFT finished it. No distortion of lower symmetry was looked for, except any that an order of spins or orbitals brings, so the crystal may be unstable against one.", "The hull is built from a list of measured and predicted phases of these elements, in the same method. Most of those were relaxed by a learned potential and then loosely by DFT, which in a few left the potential's cell as it was.", "In our tests the cohesive energies of 22 transition metals missed by 0.4 eV per atom on average, and a compound carries its elements' errors in proportion.", "The states at the Fermi level are averaged over about 0.1 eV.", "A label such as Gd1 counts that element's sites, in the structure's order.", "The formation energy is relative to ferromagnetic hcp Gd, fcc Rh and hcp Cd.", "Our list of phases has no other structure of this formula, so none was compared.", "r²SCAN can choose the wrong magnetic order in a metal."], "caution": "Some of these results are doubtful; see the notes after them.", "structure": {"cell": {"a": 13.718}, "sites": [["Gd", "16e", 0.0985, 0.0985, 0.0985], ["Gd", "24f", 0.313, 0, 0], ["Gd", "24g", 0.5599, 0.25, 0.25], ["Rh", "16e", 0.8918, 0.8918, 0.8918], ["Cd", "16e", 0.3296, 0.3296, 0.3296]], "relaxed_in": "r²SCAN", "before_relaxation": {"source": "a calculated one from the Open Quantum Materials Database", "space_group": "F-43m", "cell": {"a": 13.709}, "sites": [["Gd", "16e", 0.0993, 0.0993, 0.0993], ["Gd", "24f", 0.3135, 0, 0], ["Gd", "24g", 0.5604, 0.25, 0.25], ["Rh", "16e", 0.8923, 0.8923, 0.8923], ["Cd", "16e", 0.3309, 0.3309, 0.3309]]}}, "values": {"formation_energy_eV_per_atom": -0.463, "energy_above_hull_meV_per_atom": 0, "cohesive_energy_eV_per_atom": 4.23, "band_gap_eV": 0.0, "states_at_fermi_level_per_eV_per_atom": 0.55, "unenhanced_sommerfeld_coefficient_mJ_per_K2_per_mol_of_atoms": 1.29, "density_g_per_cm3": 8.69, "volume_Å3_per_atom": 26.89, "magnetic_order": "ferrimagnetic", "kind_of_order_is_decided_in_this_method": false, "net_moment_μB_per_formula_unit": 3.7, "dimensions_of_bonding": 3, "is_polar": false, "nearest_neighbours_Å": {"Gd–Rh": 2.83, "Cd–Cd": 3.09, "Gd–Cd": 3.31}, "neighbours": {"Gd1": "3 Rh at 2.84 Å, 3 Cd at 3.46 Å and 6 Gd (3 at 3.51 and 3 at 3.66 Å)", "Gd2": "2 Cd at 3.31 Å, 2 Rh at 3.51 Å and 10 Gd (2 at 3.51 and 8 at 3.63 Å)", "Gd3": "2 Rh at 2.83 Å (153° apart), 2 Cd at 3.52 Å and 10 Gd (4 at 3.63, 2 at 3.66 and 4 at 3.69 Å)", "Rh": "9 Gd (3 at 2.83, 3 at 2.84 and 3 at 3.51 Å)", "Cd": "3 Cd at 3.09 Å and 9 Gd (3 at 3.31, 3 at 3.46 and 3 at 3.52 Å) [icosahedron]"}, "lowest_mixture_of_other_formulas": [{"formula": "Gd7Rh3", "space_group": "P6_3mc", "share_of_atoms": 0.556, "formation_energy_eV_per_atom": -0.561, "structure_is_by_analogy": true}, {"formula": "Gd2Cd", "space_group": "I4/mmm", "share_of_atoms": 0.25, "formation_energy_eV_per_atom": -0.269, "structure_is_from": "Alexandria"}, {"formula": "Gd4Cd3", "space_group": "I4/mmm", "share_of_atoms": 0.194, "formation_energy_eV_per_atom": -0.324, "structure_is_by_analogy": true}], "energy_above_that_mixture_meV_per_atom": -21}, "notes_on_the_results": {"notes": ["The relaxed crystal is itself among the listed phases, one built by analogy with a form of Tb₄RhCd.", "The magnetic order is undecided, since the lowest states are too close to rank with confidence.", "In its magnetic order, a distortion strains the crystal by up to 0.6% and shifts atoms by up to 0.05 Å, which is averaged out in the structure that is given."]}, "run_times": {"relaxation_and_ground_state": ["The learned potential PET-OMat, first guess at the structure, which DFT may not use (24 atoms): 7 s on 4 vCPUs (Intel Xeon).", "r²SCAN single point (24 atoms, 16 k-points, spin-polarised): 44 s on 4 vCPUs (AMD EPYC).", "r²SCAN single point, 75 runs (spin-polarised): from 23 s to 2.2 min (both of those: 24 atoms, 4×4×4 k-mesh, light settings) on 16 vCPUs, summing to 74 min.", "r²SCAN relaxation, 2 runs (24 atoms, 4×4×4 k-mesh, spin-polarised): 46 s (4 steps) and 73 s (5 steps) on 16 vCPUs (AMD EPYC).", "r²SCAN single point with band energies (24 atoms, 5×5×5 k-mesh, bands at 60 k-points, spin-polarised): 3.4 min on 16 vCPUs (AMD EPYC).", "Together these used 21 vCPU-hours."]}}